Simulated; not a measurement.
{"formula": "YScTe2", "space_group": "P-3m1", "property": "optical response and colour of a metal", "method": {"name": "r²SCAN+rVV10", "program": "dft", "known_error": "In our tests on 21 metals, its reflectance near 633 nm missed the measured one by 4 percentage points in the median, but by 19 to 28 in copper, TiN and AuAl₂, and in an earlier test by 38 in VN."}, "notes": ["The spectrum is that of independent particles, without local fields or spin–orbit coupling. The free electrons' damping isn't calculated, but taken as 0.1 eV. The transitions between bands are smeared by 0.1 eV, and their lifetimes, which would smooth peaks and dips, are left out.", "A reflectance is a flat surface's at normal incidence, and the colour is that of its mirror reflection in daylight. They and ε are means over polarisations. The film is free-standing and has that mean ε, and the sunlight is AM1.5G. The sphere is far smaller than the wavelength, and a value for a range is a mean over photon energy. The dip is the lowest clear local minimum from 390 to 750 nm, and its place is only rough.", "The lowest plasmon is taken as the first energy at which ε₁ rises through zero with an ε₂ under 2, or under 5 if that zero is sharp. The strongest peak of energy loss can lie far higher. Over 8 eV ε₁ often grazes zero, so the plasmon can be many eV wide, and another zero could have counted. Its energy hasn't been tested against measurement."], "values": {"unscreened_plasma_energy_of_free_electrons_eV": 3.23, "least_unscreened_plasma_energy_over_polarisations_eV": 2.9, "polarisation_of_plasmon_and_onset": "along c", "lowest_plasmon_eV": 16.54, "interband_onset_eV": null, "reflectance_percent": {"450 nm": 22, "550 nm": 21, "633 nm": 36, "650 nm": 40}, "permittivity_at_633_nm": {"ε1": -0.8, "ε2": 5.4}, "dip_in_reflectance": {"wavelength_nm": 530, "reflectance_percent": 20}, "interband_ε2": {"0.5 eV": 27, "0.75 eV": 23, "1 eV": 19, "1.25 eV": 14, "1.5 eV": 12, "2 eV": 5.0, "3 eV": 4.5, "5 eV": 8.0}, "plasmonic_quality_−ε1/ε2_at_633_nm": 0.15, "colour_CIELAB": {"L*": 56, "a*": 14, "b*": 3, "C*": 14}, "sunlight_absorbed_by_an_opaque_piece_percent": 58, "daylight_through_a_10_nm_film_percent": 64, "width_of_hyperbolic_range_eV": 0.0, "absorption_of_a_small_sphere_in_water_um2_per_um3": {"400 to 700 nm": 19, "700 to 1350 nm": 12}, "mean_interband_ε2_from_800_to_2500_nm": 18}, "structure": {"cell": {"a": 4.188, "c": 7.193}, "sites": [["Y", "1a", 0, 0, 0], ["Sc", "1b", 0, 0, 0.5], ["Te", "2d", "1/3", "2/3", 0.2647]], "relaxed_in": "r²SCAN+rVV10", "starting_structure": "a calculated one from the Open Quantum Materials Database"}, "ground_state": {"method": "r²SCAN+rVV10", "program": "dft", "energy_above_hull_meV_per_atom": 13, "magnetic_order": "none"}, "notes_on_the_results": {"notes": ["The free electrons' plasma energy is 3.23 eV (2.9 across c and 3.8 along c). The plasmon is given for light polarised along c, where the crystal conducts best. That polarisation's ε₁ first rises through zero at 2.08 eV, but with an ε₂ of 5.8 that is too damped to count as a plasmon. The lowest zero that is sharp, or has little loss, is the plasmon at 16.54 eV.", "Up to 8 eV, the mean ε₂ of the transitions between bands has a local peak of 10 at 6.1 eV. For light polarised along c, the ε₂ of the transitions between bands is already over 1 at 0.3 eV, the lowest energy that is looked at, so no onset is given. A clear window, in which it stays under 1 just above the plasmon, is looked for only where the plasmon lies under 5 eV.", "At 633 nm, depending on the polarisation, it reflects 34% across c and 39% along c, a contrast of 6 points by the unrounded values.", "Between 0.5 and 5 eV, a small sphere of it in water absorbs with its most prominent peak at 1.93 eV, where its cross-section for each volume is 31 μm² per μm³ and ε is −1.0 + 5.0i for the polarisation that absorbs most. By 5 eV that cross-section has risen further, to 40. The sphere's plasmon needs ε₁ near −3.5 and a small ε₂.", "From 2.02 eV to 2.08 eV, ε₁ is negative for one polarisation and positive for another. But to count as hyperbolic it has to be larger in size than ε₂ in both, and no such range is 0.05 eV wide. Within that stretch it comes nearest at 2.04 eV, where ε is 0.30 + 4.3i across c and −0.30 + 6.1i along c."]}, "run_times": {"this_property": ["r²SCAN+rVV10 single point with independent-particle optics (4 atoms, 648 k-points, 69 bands, k·p interpolation between the k-points): 36 s on 4 vCPUs (AMD EPYC)."]}}